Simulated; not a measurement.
{"conductor": "WSi2 (C11b)", "boundary": "(201)[010] symmetric tilt boundary", "disorientation_deg": 23, "series": ["The resistance of grain boundaries in WSi2 (C11b): symmetric tilt about [010]", "The resistance of grain boundaries in WSi2 (C11b): twins by 180° about the boundary's normal", "The resistance of the (201)[010] symmetric tilt boundary in C11b conductors"], "method": "Landauer transmission at zero bias between two semi-infinite perfect crystals, from plane-wave PAW DFT in our DFT code, in r²SCAN, PBEsol, LAK (the meta-GGA of Lebeda, Aschebrock and Kümmel) and PBEsol+SOC (with spin–orbit coupling), all on one structure. The junction's potential comes from a slab of 263 atoms, with about 25 Å or more of each crystal, k-points that span 38 Å or more, a Gaussian smearing of 0.1 eV and no search for lower electronic states. In r²SCAN, PBEsol and LAK the program then solved that slab again with Fermi–Dirac occupations at 300 K, on k-points that it chose for an error of 1% in the resistance (150 inequivalent ones in r²SCAN, where the table of runs counts the first run's). Each crystal's potential comes from a bulk run of its own. The plane waves fade out smoothly around 330 eV in r²SCAN, 330 eV in PBEsol, 570 eV in LAK and 330 eV in PBEsol+SOC. The conductance per area, G, is averaged over the electrons' energies at 300 K, with the atoms at rest, and is summed over 588 inequivalent k-points in r²SCAN, which the program refined. With G₁ and G₂ the perfect crystals' ballistic conductances, the specific resistance is 1/G − (1/G₁ + 1/G₂)/2, a formula that takes the arriving electrons' directions to be randomised. 1 fΩ m² is 10⁻¹⁵ Ω m². In PBEsol+SOC we left out the program's second self-consistent run, at 300 K and on refined k-points.", "structure_found_by": "The clean boundary is flat, ordered and at 0 K. 1,254 trials on interatomic potentials, ranked by the learned potential PET-MAD, proposed its forms, at the crystal's own composition. r²SCAN relaxed the best in a periodic bicrystal, whose boundaries are about 14 Å apart, and this is the lowest that ended soundly, or the simplest that ties with it. It was then set between two perfect crystals at r²SCAN's lattice, which were held at the offset of that bicrystal's grains, and r²SCAN relaxed the 19 Å between them again, in a slab with about 7 Å or more of each.", "tests": "On 15 ordered grain boundaries in 11 conductors, 25 Å of each crystal in the slab changed the resistance by at most 0.5%. Relaxing a region about 10 Å thicker around each of those boundaries changed its resistance by at most 2%. As a second code, SIESTA with TBtrans repeated 200 of our smaller ordered boundaries in PBEsol, on the same structures and by the same formula. Of those, 95 had a guest, and 183 were drawn at random. It gave no result on 2 more. Our DFT code's whole resistance differed from SIESTA's by a median 1.3%, and by at most 20%.", "lab_check": "We found no usable measurement of the resistance of a boundary or fault in such a compound. On elemental metals' clean boundaries this method missed its lab check, as in earlier studies, since real polycrystals resisted up to several times as much.", "doubts": ["Some of these results are doubtful; see the notes after them."], "results": {"r²SCAN": {"specific_resistance_fOhm_m2": 5.93, "conductance_per_fOhm_m2": 0.07552, "perfect_crystal's_ballistic_conductance_per_fOhm_m2": 0.137, "percent_of_channels_reflected": 44.8, "program's_estimate_of_the_k_sum's_error_in_the_conductance_percent": 0.6}, "PBEsol": {"specific_resistance_fOhm_m2": 5.62, "conductance_per_fOhm_m2": 0.07995, "perfect_crystal's_ballistic_conductance_per_fOhm_m2": 0.145, "percent_of_channels_reflected": 45.0, "program's_estimate_of_the_k_sum's_error_in_the_conductance_percent": 0.4}, "LAK": {"specific_resistance_fOhm_m2": 6.04, "conductance_per_fOhm_m2": 0.07368, "perfect_crystal's_ballistic_conductance_per_fOhm_m2": 0.133, "percent_of_channels_reflected": 44.5, "program's_estimate_of_the_k_sum's_error_in_the_conductance_percent": 0.7}, "PBEsol+SOC": {"specific_resistance_fOhm_m2": 5.83, "conductance_per_fOhm_m2": 0.07699, "perfect_crystal's_ballistic_conductance_per_fOhm_m2": 0.14, "percent_of_channels_reflected": 44.9, "program's_estimate_of_the_k_sum's_error_in_the_conductance_percent": 0.7}}, "range_across_methods_as_percent_of_their_mean": 7.1, "resistivity_that_one_such_boundary_across_a_line_every_10_nm_would_add_uOhm_cm": {"r²SCAN": 59.3, "PBEsol": 56.2, "LAK": 60.4, "PBEsol+SOC": 58.3}, "copper_calculated_likewise": {"boundary": "Σ5 (210)[001] symmetric tilt boundary", "specific_resistance_fOhm_m2": {"r²SCAN": 0.142, "PBEsol": 0.14, "LAK": 0.146}, "this_boundary's_over_that": {"r²SCAN": 42, "PBEsol": 40, "LAK": 41}}, "the_boundary": {"about": "In r²SCAN, for the clean boundary in the periodic bicrystal. A bond joins unlike atoms within 3.27 Å. An atom is disturbed if its neighbours lie, as a root mean square, over a tenth of the shortest bond from their places in either grain.", "lattice_constants_A": [3.212, 3.212, 7.804], "energy_J_m2": 2.147, "excess_volume_A3_per_A2": 0.34, "repeat's_area_A2": 51.2, "the_boundary's_plane_is": "a mirror", "disturbed_atoms_per_nm2": 33.2, "net_bonds_missing_per_nm2": 9.8, "shortest_distances_A": {"bicrystal": {"Si–Si": 2.38, "Si–W": 2.51, "W–W": 2.52}, "bulk": {"Si–Si": 2.58, "Si–W": 2.61, "W–W": 3.21}}}, "its_electrons": {"method": "r²SCAN", "percent_reflected_at_0.15_eV_below_the_Fermi_level_at_it_and_0.15_eV_above": [40, 46, 45], "least_and_most_Bader_charge_e": {"between_the_crystals": {"W": [0.06, 0.24], "Si": [-0.15, 0.0]}, "in_the_lower_crystal": {"Si": -0.04, "W": 0.08}}}, "structure": {"repeat_in_the_plane_A": [[3.2116, 0.0, 0.0], [0.0, 15.9345, 0.0]], "lower_crystal": {"fills_the_heights_below_A": 3.973, "vectors_A": [[3.2116, 0.0, 0.0], [0.0, 15.9345, 0.0], [-1.6058, -4.1454, 0.7864]], "atoms_A": [["W", 2.409, 6.218, 5.676], ["Si", 2.409, 8.778, 6.202], ["Si", 2.409, 11.302, 6.722]]}, "atoms_between_A": [["W", 2.409, 14.507, 4.098], ["Si", 0.803, 7.809, 4.369], ["Si", 2.409, 1.136, 4.621], ["W", 0.803, 10.361, 4.892], ["Si", 2.409, 3.673, 5.147], ["Si", 0.803, 12.909, 5.406], ["W", 2.409, 6.228, 5.681], ["Si", 0.803, 15.447, 5.916], ["Si", 2.409, 8.778, 6.231], ["W", 0.803, 2.086, 6.442], ["Si", 2.409, 11.291, 6.736], ["Si", 0.803, 4.654, 7.002], ["W", 2.409, 13.852, 7.224], ["Si", 0.803, 7.173, 7.539], ["Si", 2.409, 0.492, 7.725], ["W", 0.803, 9.72, 8.057], ["Si", 2.409, 3.05, 8.285], ["Si", 0.803, 12.251, 8.562], ["W", 2.409, 5.589, 8.837], ["Si", 0.803, 14.793, 9.01], ["Si", 2.409, 8.139, 9.421], ["W", 0.803, 1.442, 9.519], ["Si", 2.409, 10.656, 9.953], ["Si", 0.803, 4.018, 10.152], ["W", 2.409, 13.199, 10.37], ["Si", 0.803, 6.536, 10.739], ["Si", 2.409, 15.76, 10.751], ["W", 0.803, 9.099, 11.185], ["Si", 2.409, 2.453, 11.405], ["Si", 0.803, 11.655, 11.761], ["W", 2.409, 4.924, 12.025], ["Si", 0.803, 14.173, 12.124], ["W", 0.803, 0.83, 12.45], ["Si", 2.409, 7.632, 12.52], ["Si", 0.803, 10.187, 13.71], ["Si", 0.803, 3.392, 13.71], ["Si", 0.803, 6.007, 13.71], ["Si", 2.409, 15.29, 13.71], ["W", 2.409, 12.754, 13.71], ["Si", 2.409, 7.632, 14.901], ["W", 0.803, 0.83, 14.971], ["Si", 0.803, 14.173, 15.297], ["W", 2.409, 4.924, 15.396], ["Si", 0.803, 11.655, 15.66], ["Si", 2.409, 2.453, 16.016], ["W", 0.803, 9.099, 16.236], ["Si", 2.409, 15.76, 16.67], ["Si", 0.803, 6.536, 16.682], ["W", 2.409, 13.199, 17.051], ["Si", 0.803, 4.018, 17.269], ["Si", 2.409, 10.656, 17.468], ["W", 0.803, 1.442, 17.902], ["Si", 2.409, 8.139, 18.0], ["Si", 0.803, 14.793, 18.411], ["W", 2.409, 5.589, 18.584], ["Si", 0.803, 12.251, 18.859], ["Si", 2.409, 3.05, 19.136], ["W", 0.803, 9.72, 19.364], ["Si", 2.409, 0.492, 19.696], ["Si", 0.803, 7.173, 19.882], ["W", 2.409, 13.852, 20.197], ["Si", 0.803, 4.654, 20.419], ["Si", 2.409, 11.291, 20.685], ["W", 0.803, 2.086, 20.979], ["Si", 2.409, 8.778, 21.19], ["Si", 0.803, 15.447, 21.505], ["W", 2.409, 6.228, 21.74], ["Si", 0.803, 12.909, 22.015], ["Si", 2.409, 3.673, 22.274], ["W", 0.803, 10.361, 22.529], ["Si", 2.409, 1.136, 22.8], ["Si", 0.803, 7.809, 23.052], ["W", 2.409, 14.507, 23.323]], "upper_crystal": {"fills_the_heights_above_A": 23.448, "vectors_A": [[-3.2116, 0.0, 0.0], [0.0, -15.9345, 0.0], [1.6058, 4.1454, 0.7864]], "atoms_A": [["W", 0.803, 9.716, 19.386], ["Si", 0.803, 7.157, 19.913], ["Si", 0.803, 4.632, 20.432]]}}, "notes_on_the_results": {"doubts": ["Few or none of the search's random starts led straight to this form, so a lower one may well exist.", "In r²SCAN, PBEsol, LAK and PBEsol+SOC: a crystal has few channels. ", "In the transmission's longer slab r²SCAN leaves a force of 0.12 eV/Å on a relaxed atom."]}, "run_times": ["r²SCAN relaxation between two leads, in our DFT code (127 atoms): 14 s on one H200.", "r²SCAN transmission in our DFT code (263 atoms): 362 s on one H200.", "PBEsol transmission in our DFT code (263 atoms): 498 s on one H200.", "LAK transmission in our DFT code (263 atoms): 2,215 s on one H200.", "transmission in our DFT code, with no result as it passed its time limit: 7,204 s on one H200.", "PBEsol+SOC transmission in our DFT code, in which at least one calculation stopped for want of memory: 385 s on 32 vCPUs (AMD EPYC).", "PBEsol+SOC transmission in our DFT code (263 atoms): 659 s on one H200."]}